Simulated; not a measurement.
{"formula": "BaSn2O3", "space_group": "Pca2_1", "property": "effective masses", "method": {"name": "r²SCAN+rVV10 without spin–orbit coupling or phonons, as the bare bands' conductivity masses, averaged over each edge's carriers at 300 K", "program": "The DFT code and BoltzTraP2 26.3.1", "known_error": "In our tests against HSE06 with spin–orbit coupling, r²SCAN's mean masses were 8% off for the electrons of 12 semiconductors and 13% off for the holes of nine, which were mostly too light."}, "notes": ["The layers lie in the ac plane.", "A carrier's mass is the harmonic mean over directions.", "The distance to the next band is the least at one k-point, among the states within 0.1 eV of the edge.", "Coordinates of k are in the reciprocal axes of the conventional cell.", "The remaining notes are on the crystal's structure and ground state.", "The gap in r²SCAN+rVV10 is typically 20 to 30% too narrow, by our tests."], "caution": "Some of these results are doubtful; see the notes after them.", "values": {"electron_mass_mₑ": 0.77, "electron_masses_by_direction_mₑ": {"along c": 0.32, "along a": 1.8, "along b": 5.7}, "electron_mass_within_layers_mₑ": 0.54, "electron_density_of_states_mass_mₑ": 2.0, "effective_density_of_conduction_states_at_300_K_per_cm3": 7.3e+19, "conduction_bottom_at": "Γ", "distance_to_the_next_conduction_band_eV": 0.0, "hole_mass_mₑ": 1.1, "hole_masses_by_direction_mₑ": {"along a": 0.57, "along c": 1.4, "along b": 4.6}, "hole_mass_within_layers_mₑ": 0.82, "hole_density_of_states_mass_mₑ": 3.9, "effective_density_of_valence_states_at_300_K_per_cm3": 1.9e+20, "valence_top_at": "near k = (0.33, 0.5, 0.13)", "distance_to_the_next_valence_band_eV": 0.0}, "structure": {"cell": {"a": 9.573, "b": 8.54, "c": 5.75}, "sites": [["Ba", "4a", 0.0877, 0.1198, 0], ["Sn", "4a", 0.1219, 0.408, 0.5227], ["Sn", "4a", 0.1912, 0.7352, 0.9356], ["O", "4a", -0.005, 0.8115, 1.0307], ["O", "4a", 0.2033, 0.8937, 0.6569], ["O", "4a", 0.2586, 0.309, 0.7599]], "relaxed_in": "r²SCAN+rVV10", "starting_structure": "a calculated one from the Open Quantum Materials Database"}, "ground_state": {"method": "r²SCAN+rVV10", "program": "dft", "energy_above_hull_meV_per_atom": 140, "magnetic_order": "none"}, "notes_on_the_results": {"notes": ["HSE06 puts the conduction bottom near k = (0.39, 0.5, 0), so the electrons' masses may differ from these.", "The remaining notes are on the crystal's structure and ground state.", "The crystal's relaxation moved far from the starting structure.", "Another structure of this formula, one from OQMD in space group C2/c, lies 28 meV per atom below the crystal."]}, "run_times": {"this_property": ["r²SCAN+rVV10 single point with band energies, 6 runs (24 atoms, 24 k-points): from 16 s (bands at 30 k-points) to 2.2 min (bands at 320 k-points) on 16 vCPUs (Intel Xeon), summing to 8.9 min.", "r²SCAN+rVV10 single point with band energies (24 atoms, 24 k-points, bands at 1 k-point): 56 s on 4 vCPUs (Intel Xeon).", "BoltzTraP2, band interpolation and Boltzmann transport (24 atoms, 4 bands, 675 irreducible k-points): 15 s on 4 vCPUs (AMD EPYC).", "Together these used 2.5 vCPU-hours."]}}